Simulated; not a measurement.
{"formula": "Cs2AgGdCl6", "space_group": "Fm-3m", "property": "electric field gradients and quadrupole couplings", "method": {"name": "r²SCAN+rVV10", "program": "dft", "known_error": "In our tests on 74 crystals, none a known magnet or with a U, 83 quadrupole couplings lay typically 10% from the measured ones, but small ones can be far off, and in four salts with nearly degenerate d orbitals Fe's Mössbauer splittings were mostly 1.6 to 3 times too large."}, "notes": ["The gradients are for atoms at rest. Vzz is the tensor's principal value of largest size. A coupling is the size of eQVzz/h, for the isotope's tabulated quadrupole moment Q (Stone, IAEA, INDC(NDS)-0833, 2021).", "Spin–orbit coupling is left out, which can move the gradients at and beside Gd. In our tests it moved some heavy elements' by next to nothing, and Bi's in Bi₂Se₃ by over half.", "The gradients are those of the magnetic state, whose order, uneven filling of the orbitals or slight distortion can give a site a gradient or an asymmetry that the structure's symmetry forbids. Where it makes a site's atoms differ, the largest is given. An NQR line leaves out the hyperfine field of that order, which would split it.", "The remaining notes are on the crystal's structure and ground state.", "The gap of a halide in r²SCAN+rVV10 is typically 25 to 35% too narrow, by our tests.", "r²SCAN+rVV10 can choose the wrong magnetic order, or give one to a crystal that really has none."], "caution": "The crystal's structure or ground state is in some doubt; see the notes after the results.", "values": {"sites": {"Cs": {"Vzz_1e21_V_per_m2": 0.0}, "Ag": {"Vzz_1e21_V_per_m2": 0.0}, "Gd": {"Vzz_1e21_V_per_m2": 0.0}, "Cl": {"Vzz_1e21_V_per_m2": 5.15, "asymmetry": 0.0, "Vzz_axis": "along ⟨100⟩ (along its bonds to Ag and Gd)", "isotope": "35Cl", "quadrupole_coupling_size_MHz": 10.2, "highest_NQR_line_MHz": 5.08}}}, "structure": {"cell": {"a": 10.677}, "sites": [["Cs", "8c", 0.25, 0.25, 0.25], ["Ag", "4a", 0, 0, 0], ["Gd", "4b", 0.5, 0.5, 0.5], ["Cl", "24e", 0.2522, 0, 0]], "relaxed_in": "r²SCAN+rVV10", "starting_structure": "a calculated one from the Materials Project"}, "ground_state": {"method": "r²SCAN+rVV10", "program": "dft", "energy_above_hull_meV_per_atom": 0, "magnetic_order": "ferromagnetic", "kind_of_order_is_decided_in_this_method": false}, "notes_on_the_results": {"notes": ["Among the atoms of Cl, Vzz lies along 3 different directions.", "By Löwdin's projections, Cl's p orbital along the axis of Vzz holds 1.78 electrons, and the two across it 1.85 each on average. These counts move charge from anions to cations, so they compare only between sites with like neighbours, and to about 0.03 electron. In our tests an imbalance of under 0.2 electron followed the gradient poorly.", "The remaining notes are on the crystal's structure and ground state.", "The magnetic order is undecided, since the lowest states are too close to rank with confidence. The spins lie 7.5 Å or more apart and hardly couple, so they would be paramagnetic at all but the lowest temperatures."]}, "run_times": {"this_property": ["r²SCAN+rVV10 single point with electric field gradients (10 atoms, 128 k-points, spin-polarised): 34 s on 4 vCPUs (AMD EPYC).", "r²SCAN+rVV10 single point (10 atoms, 128 k-points, spin-polarised): 42 s on 4 vCPUs (AMD EPYC).", "Together these used 5.1 vCPU-minutes."]}}